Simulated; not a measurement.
{"formula": "Cu3P2S8", "space_group": "P-3m1", "property": "Bader charges", "method": {"name": "r²SCAN+rVV10, with Bader's analysis of the density", "program": "our DFT code", "known_error": "In our tests on over 100 crystals, our DFT code's and VASP's mean charges of an element differed by 0.01 e in the median, and by about 0.3 e at most, in perchlorates, where our DFT code's match a calculation with all the electrons."}, "notes": ["Sites are numbered by element in the order of the structure's list, and are given only where an element's atoms differ by 0.05 e or more.", "A Bader charge is not an oxidation state: in a salt it's usually smaller, and in an alloy it also counts how the atoms share the space.", "Our own script averages the atoms' charges, and gives any maximum of the density on a bond between two like atoms of a non-metal or metalloid to those atoms.", "Electrons between the atoms, as in an electride, count as an atom's unless the density has a maximum there.", "The remaining notes are on the crystal's structure and ground state.", "r²SCAN+rVV10 can give a metal moments that are too large, or that the real one lacks, and can choose the wrong order."], "caution": "The crystal's structure or ground state is in some doubt; see the notes after the results.", "values": {"mean_charges_e": {"Cu": 0.76, "P": 1.69, "S": -0.71}, "charges_of_unlike_sites_e": {"S1": -0.94, "S2": -0.63}, "mean_basin_volumes_Å3": {"Cu": 11.2, "P": 10.0, "S": 27.1}}, "structure": {"cell": {"a": 7.296, "c": 5.901}, "sites": [["Cu", "3e", 0.5, 0, 0], ["P", "2d", "1/3", "2/3", 0.367], ["S", "2d", "1/3", "2/3", 0.7001], ["S", "6i", 0.1855, 0.8145, 0.2136]], "relaxed_in": "r²SCAN+rVV10", "starting_structure": "a calculated one from the Open Quantum Materials Database"}, "ground_state": {"method": "r²SCAN+rVV10", "program": "our DFT code", "energy_above_hull_meV_per_atom": 64, "magnetic_order": "ferromagnetic", "kind_of_order_is_decided_in_this_method": false}, "notes_on_the_results": {"notes": ["The remaining notes are on the crystal's structure and ground state.", "The crystal's relaxation moved far from the starting structure.", "The crystal's strongest bonds, judged by their lengths, formed layers before its relaxation, and now form a three-dimensional network.", "The magnetic order is undecided, since the lowest states are too close to rank with confidence.", "The gap depends on the order: in r²SCAN+rVV10 and on the same k-points, another state, with opposed spins and no net moment, has a gap of 0.27 eV.", "The ground state's bands, in r²SCAN+rVV10, touch or overlap only slightly, and that functional can close a real gap."]}, "run_times": {"this_property": ["Our DFT code, r²SCAN+rVV10 single point with Bader charges (13 atoms, 480 k-points, spin-polarised): 38 s on 16 vCPUs (AMD EPYC)."]}}